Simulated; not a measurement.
{"material": "amorphous SiO₂/largely crystalline HfO₂ with an oxide layer of 75% Tc and 25% Ge", "family": "dipole layers between amorphous silica and largely crystalline hafnia", "design": {"dopant": "Ge", "codopant": "Tc", "share": 75}, "added_cations_1e14_per_cm2": {"Ge": 1.81, "Tc": 5.44}, "method": "Learned potentials made this structure. NEP89 quenched the two films, and PET-MAD relaxed them, and then, with every mass set to 25 u, melted the middle of the stack at 5000 K, held it at 3200 K for 4.5 ps, cooled it to 1400 K in 9 ps and then to 100 K, and relaxed it. r²SCAN at 500 eV (PAW, Γ point, dipole correction) then relaxed it for up to 12 steps, towards 0.12 eV/Å. Atoms tagged 0 stayed where the potentials put them, and those tagged 2 moved as one body. The undoped stacks' and crystalline oxides' values were calculated beforehand in the DFT code, with the same PAW files. A threshold shift is the vacuum step of a blank, which is the same stack with a layer of HfO₂, less this stack's. In trials with Tc alone, no chain of bonds joined the silica to the hafnia in 8 of 11 cells. The shift of such a cell is that of two separate faces with the oxide between them, and not of a bonded gate stack.", "check_against_measurements": "This method missed its check: for six elements, differences between mean shifts were 0.32 V off, where 0.25 was allowed and predicting no change gives 0.44. That supports a large change's direction, and not its size. The other quantities are unchecked. No measured shift was compared for Ge. No measured shift was compared for Tc.", "limits": "There is no silicon channel, gate metal or fixed charge, and the layer was put at the interface by hand. The potentials have no explicit long-range electrostatics. PET-MAD's energies favour large dipoles more than r²SCAN's do, so it probably exaggerates differences between layers. The slab's free faces can set its gap. The melt's height is fixed by an assumed volume for each oxide, which the added thickness mostly repeats.", "note": "This is one small glass. Its step scatters from glass to glass by 0.6 to 1.2 V, depending on the layer, so only the mean of many is a prediction. A state's shares are as the DFT code divides it among the atoms, and another division would give other shares.", "zero_of_the_shifts": "The blank only adds HfO₂ to HfO₂, which should shift nothing, yet its vacuum step lies 0.26 ± 0.05 V from that of the stack with no layer, for an unknown cause. So the zero of these shifts is unsure by about that much, and those from the blank were mostly more negative than the measured ones.", "r2SCAN": {"vacuum_step_hafnia_less_silica_eV": -2.434, "slab_gap_eV": 1.506, "highest_filled_state_shares": {"O": 0.97, "Si": 0.03, "Hf": 0.0, "Tc": 0.0, "Ge": 0.0}, "lowest_empty_state_shares": {"O": 0.48, "Si": 0.0, "Hf": 0.03, "Tc": 0.48, "Ge": 0.0}, "threshold_shift_V": 1.264, "largest_force_left_eV_per_angstrom": 0.268, "dopants": {"Ge": {"effective_coordination_number": 4.2, "oxygen_bond_angstrom": 1.774, "share_of_its_oxygens_on_Si": 0.0, "share_of_its_oxygens_on_Hf": 0.78}, "Tc": {"effective_coordination_number": 3.88, "oxygen_bond_angstrom": 1.718, "share_of_its_oxygens_on_Si": 0.0, "share_of_its_oxygens_on_Hf": 0.46}}, "Si_O_Si_bridges": 48, "oxygens_on_one_Si": 0, "O_O_bonds": 0}, "structure_from_the_learned_potentials": {"cell_angstrom": [10.5, 10.5, 32.0], "elements": "O O O O O Si Si O O O O O O O Si O O Si O O O Si Si Si Si O O Si O O O Si O Si O O O O O O O Si O O O Si O Si O O Si Si O O Si O Si O O Si Si O O O Si O Si O O Si O Si Hf Hf Hf Hf Hf O O O O Hf O O Hf O Hf Hf Hf O O O O Hf O Hf O O O O O O O O O O O O O O O Hf Hf O Hf O Hf O O O Hf O Hf O O O O Hf O Hf O Hf Hf Hf O O O O O O O O O Hf O Tc Tc Tc O O Tc O Ge O O O O O O O O O O O O O O O Ge O O O Tc O O Tc O", "tags": "111011110011111000011110100010110000011011011000010000010010110001100001212121212122212122111222111222212211211212212212111122111111212212212211111111111111111111111111111111111", "positions_angstrom": [[2.852, 8.606, 12.818], [2.339, 7.492, 10.505], [2.166, 4.593, 10.216], [6.349, 4.383, 5.946], [7.071, 8.942, 9.536], [3.088, 7.251, 11.929], [1.855, 4.503, 11.808], [4.685, 7.178, 11.646], [3.03, 7.819, 6.298], [0.044, 4.913, 8.676], [10.349, 0.295, 10.128], [8.021, 3.549, 12.264], [8.571, 9.9, 11.795], [6.063, 5.063, 11.665], [2.393, 10.051, 12.201], [4.617, 9.996, 6.467], [5.6, 1.878, 5.952], [1.66, 4.864, 8.733], [2.139, 3.711, 7.7], [5.874, 2.268, 16.491], [7.363, 7.482, 11.644], [6.511, 3.519, 11.662], [2.455, 8.808, 9.576], [7.954, 4.515, 6.21], [6.088, 6.566, 11.122], [3.749, 8.804, 8.647], [10.024, 2.492, 7.632], [2.183, 3.877, 6.08], [6.505, 2.915, 10.14], [4.959, 3.397, 8.026], [0.791, 10.174, 12.524], [9.5, 3.214, 11.674], [3.728, 3.622, 5.65], [8.817, 10.15, 6.346], [9.662, 0.844, 5.615], [1.021, 2.878, 5.484], [1.15, 9.013, 8.645], [5.377, 2.633, 12.458], [6.258, 6.507, 9.497], [2.187, 6.271, 8.138], [0.254, 4.207, 12.042], [3.892, 2.176, 11.916], [5.723, 0.973, 8.425], [9.506, 8.34, 10.02], [2.587, 10.048, 10.591], [6.803, 7.678, 8.497], [1.872, 5.429, 5.671], [10.202, 9.527, 9.129], [5.679, 7.827, 7.328], [3.356, 0.799, 12.623], [5.149, 3.364, 6.398], [10.038, 2.383, 6.004], [9.385, 9.998, 7.848], [8.171, 4.303, 7.826], [5.798, 0.552, 6.843], [4.068, 2.079, 10.278], [9.48, 3.697, 8.574], [8.848, 3.365, 5.464], [2.767, 3.274, 12.322], [4.233, 8.568, 7.133], [8.104, 8.674, 10.809], [9.293, 3.161, 10.067], [7.244, 10.468, 6.463], [8.555, 5.945, 5.694], [9.135, 7.288, 6.413], [2.4, 5.884, 12.499], [5.294, 2.332, 9.223], [8.223, 7.359, 7.772], [0.26, 7.228, 6.591], [1.817, 6.752, 6.626], [8.934, 8.699, 5.612], [9.993, 0.249, 11.716], [0.93, 1.315, 26.1], [6.213, 4.801, 22.767], [3.524, 3.066, 25.015], [4.707, 8.313, 22.362], [8.772, 6.566, 24.992], [8.964, 10.094, 22.981], [2.408, 4.814, 24.719], [3.712, 7.875, 17.722], [7.653, 4.816, 24.707], [5.177, 8.987, 18.776], [4.895, 3.07, 26.488], [7.337, 10.06, 26.525], [6.189, 1.314, 26.111], [1.47, 2.864, 18.794], [3.525, 6.567, 25.012], [9.803, 4.675, 22.092], [8.77, 10.065, 24.991], [2.081, 3.063, 26.536], [4.095, 6.6, 15.218], [8.342, 2.955, 15.296], [6.275, 6.814, 22.642], [6.19, 4.815, 26.108], [10.139, 3.065, 26.467], [0.934, 4.813, 26.102], [10.336, 0.066, 20.589], [8.805, 9.256, 14.572], [4.924, 4.454, 21.432], [4.934, 1.322, 24.529], [4.935, 8.316, 24.528], [7.338, 6.566, 26.522], [2.08, 6.566, 26.528], [9.938, 6.96, 13.574], [7.654, 8.315, 24.704], [10.182, 1.319, 24.51], [3.474, 8.807, 20.364], [7.235, 4.715, 17.126], [10.182, 8.319, 24.512], [9.046, 3.007, 22.945], [5.077, 1.271, 21.202], [6.191, 8.313, 26.106], [7.436, 7.015, 20.908], [7.338, 3.067, 26.524], [0.933, 8.316, 26.099], [5.825, 8.246, 20.624], [3.523, 10.069, 25.011], [4.894, 10.069, 26.483], [3.594, 6.655, 22.828], [2.079, 10.066, 26.532], [8.101, 4.373, 19.214], [1.036, 8.222, 21.003], [2.583, 1.273, 22.406], [6.708, 10.436, 19.065], [10.14, 6.567, 26.466], [4.894, 6.567, 26.488], [1.045, 5.531, 22.048], [10.045, 8.59, 22.331], [8.592, 8.658, 20.797], [5.592, 1.662, 18.423], [9.714, 3.924, 20.298], [2.86, 4.941, 21.967], [8.771, 3.066, 24.992], [10.023, 1.274, 22.299], [2.406, 1.318, 24.717], [10.182, 4.814, 24.514], [9.086, 6.753, 22.603], [2.409, 8.319, 24.718], [4.932, 4.82, 24.529], [6.459, 2.751, 23.014], [10.138, 10.071, 26.465], [7.653, 1.315, 24.713], [3.664, 9.988, 22.885], [8.696, 10.302, 19.402], [6.146, 4.406, 14.594], [6.896, 3.595, 15.853], [9.73, 7.904, 14.953], [3.496, 6.41, 16.773], [1.499, 9.436, 18.544], [9.091, 9.022, 18.0], [0.166, 2.648, 17.768], [6.284, 10.037, 22.869], [4.662, 4.744, 19.523], [6.224, 5.569, 19.491], [8.506, 6.505, 19.111], [0.734, 8.418, 15.497], [1.872, 5.994, 16.684], [7.744, 4.962, 21.418], [4.342, 0.13, 18.175], [1.075, 10.402, 22.714], [1.042, 2.51, 22.024], [9.827, 1.748, 12.247], [2.446, 0.712, 20.436], [7.248, 2.639, 19.054], [0.789, 2.38, 16.238], [3.124, 5.419, 20.047], [4.39, 5.126, 17.569], [9.643, 4.07, 17.705], [8.178, 7.566, 17.732], [3.358, 3.1, 22.934], [7.863, 1.135, 21.288], [6.495, 7.97, 17.66], [1.847, 9.57, 20.152], [4.461, 3.059, 19.143], [9.66, 1.269, 18.256], [6.402, 1.153, 22.266], [8.843, 6.893, 16.24]]}, "structure_after_r2SCAN": {"cell_angstrom": [10.5, 10.5, 32.0], "elements": "O O O O O Si Si O O O O O O O Si O O Si O O O Si Si Si Si O O Si O O O Si O Si O O O O O O O Si O O O Si O Si O O Si Si O O Si O Si O O Si Si O O O Si O Si O O Si O Si Hf Hf Hf Hf Hf O O O O Hf O O Hf O Hf Hf Hf O O O O Hf O Hf O O O O O O O O O O O O O O O Hf Hf O Hf O Hf O O O Hf O Hf O O O O Hf O Hf O Hf Hf Hf O O O O O O O O O Hf O Tc Tc Tc O O Tc O Ge O O O O O O O O O O O O O O O Ge O O O Tc O O Tc O", "tags": "111011110011111000011110100010110000011011011000010000010010110001100001212121212122212122111222111222212211211212212212111122111111212212212211111111111111111111111111111111111", "positions_angstrom": [[2.874, 8.614, 12.804], [2.335, 7.504, 10.504], [2.173, 4.593, 10.216], [6.349, 4.383, 5.946], [7.078, 8.935, 9.547], [3.092, 7.253, 11.917], [1.861, 4.505, 11.803], [4.688, 7.176, 11.637], [3.03, 7.819, 6.298], [0.044, 4.913, 8.676], [10.344, 0.29, 10.134], [8.026, 3.549, 12.259], [8.598, 9.866, 11.827], [6.074, 5.063, 11.658], [2.42, 10.062, 12.192], [4.617, 9.996, 6.467], [5.6, 1.878, 5.952], [1.66, 4.864, 8.733], [2.139, 3.711, 7.7], [6.392, 2.547, 16.538], [7.37, 7.467, 11.643], [6.52, 3.522, 11.647], [2.455, 8.816, 9.571], [7.954, 4.515, 6.21], [6.091, 6.565, 11.113], [3.749, 8.804, 8.647], [10.024, 2.492, 7.632], [2.183, 3.877, 6.08], [6.512, 2.908, 10.135], [4.959, 3.397, 8.026], [0.819, 10.188, 12.522], [9.507, 3.208, 11.669], [3.728, 3.622, 5.65], [8.817, 10.15, 6.346], [9.662, 0.844, 5.615], [1.021, 2.878, 5.484], [1.15, 9.013, 8.645], [5.391, 2.654, 12.471], [6.254, 6.507, 9.492], [2.187, 6.271, 8.138], [0.263, 4.198, 12.045], [3.91, 2.189, 11.92], [5.723, 0.973, 8.425], [9.515, 8.334, 10.021], [2.596, 10.058, 10.584], [6.803, 7.678, 8.497], [1.872, 5.429, 5.671], [10.202, 9.527, 9.129], [5.679, 7.827, 7.328], [3.386, 0.804, 12.622], [5.149, 3.364, 6.398], [10.038, 2.383, 6.004], [9.385, 9.998, 7.848], [8.171, 4.303, 7.826], [5.798, 0.552, 6.843], [4.079, 2.088, 10.286], [9.48, 3.697, 8.574], [8.848, 3.365, 5.464], [2.779, 3.281, 12.323], [4.233, 8.568, 7.133], [8.118, 8.66, 10.814], [9.3, 3.152, 10.066], [7.244, 10.468, 6.463], [8.555, 5.945, 5.694], [9.135, 7.288, 6.413], [2.4, 5.89, 12.492], [5.296, 2.333, 9.218], [8.223, 7.359, 7.772], [0.26, 7.228, 6.591], [1.817, 6.752, 6.626], [8.934, 8.699, 5.612], [10.003, 0.242, 11.721], [1.524, 1.579, 26.104], [6.861, 5.101, 22.767], [4.119, 3.329, 25.02], [5.275, 8.624, 22.393], [9.367, 6.829, 24.996], [9.568, 10.36, 22.956], [3.002, 5.077, 24.724], [4.174, 8.158, 17.753], [8.247, 5.08, 24.712], [5.647, 9.264, 18.759], [5.49, 3.333, 26.493], [7.932, 10.323, 26.53], [6.784, 1.577, 26.116], [1.86, 2.585, 18.295], [4.12, 6.83, 25.017], [10.394, 4.938, 22.104], [9.365, 10.328, 24.995], [2.676, 3.326, 26.541], [3.944, 6.692, 15.345], [8.699, 3.355, 15.141], [6.858, 7.122, 22.59], [6.784, 5.078, 26.113], [10.734, 3.328, 26.471], [1.528, 5.076, 26.106], [10.695, 0.703, 20.373], [9.411, 9.716, 14.788], [5.515, 4.774, 21.484], [5.529, 1.585, 24.534], [5.529, 8.579, 24.533], [7.933, 6.829, 26.527], [2.674, 6.829, 26.533], [10.147, 7.447, 13.413], [8.248, 8.578, 24.709], [10.776, 1.582, 24.515], [3.892, 9.171, 20.403], [7.723, 4.99, 17.154], [10.777, 8.583, 24.516], [9.54, 3.29, 22.944], [5.549, 1.543, 21.321], [6.786, 8.576, 26.111], [7.863, 7.273, 20.757], [7.932, 3.33, 26.529], [1.528, 8.58, 26.104], [6.26, 8.525, 20.6], [4.117, 10.332, 25.016], [5.488, 10.332, 26.488], [4.161, 6.968, 22.853], [2.673, 10.329, 26.537], [8.735, 4.568, 19.215], [1.351, 8.586, 20.815], [3.132, 1.599, 22.4], [7.219, 10.701, 19.097], [10.735, 6.83, 26.471], [5.488, 6.83, 26.493], [1.624, 5.834, 22.055], [10.514, 8.753, 22.309], [9.086, 8.895, 20.77], [6.13, 1.941, 18.46], [10.322, 4.137, 20.332], [3.446, 5.254, 22.016], [9.365, 3.33, 24.996], [10.478, 1.576, 22.193], [3.001, 1.581, 24.721], [10.776, 5.077, 24.518], [9.668, 6.951, 22.717], [3.003, 8.582, 24.723], [5.527, 5.083, 24.533], [6.954, 3.067, 23.126], [10.732, 10.334, 26.47], [8.248, 1.578, 24.718], [4.184, 10.284, 22.921], [9.204, 10.512, 19.251], [6.398, 4.762, 14.71], [7.298, 3.934, 15.849], [10.169, 8.221, 14.903], [3.722, 6.624, 16.996], [1.945, 9.997, 18.626], [9.682, 9.145, 17.974], [0.501, 2.64, 17.329], [6.812, 10.279, 22.942], [5.205, 5.024, 19.567], [6.757, 5.852, 19.488], [9.077, 6.684, 19.051], [1.252, 8.43, 15.417], [2.125, 6.239, 17.32], [8.335, 5.266, 21.372], [4.866, 0.434, 18.202], [1.609, 10.587, 22.33], [1.546, 2.79, 22.197], [9.818, 1.741, 12.25], [2.992, 1.147, 20.437], [7.821, 2.868, 19.135], [0.994, 2.563, 15.735], [3.686, 5.733, 20.104], [4.822, 5.418, 17.643], [10.127, 4.133, 17.64], [8.707, 7.738, 17.678], [3.94, 3.376, 22.933], [8.257, 1.468, 21.432], [7.041, 8.216, 17.779], [2.318, 9.994, 20.236], [5.02, 3.331, 19.232], [9.889, 1.33, 17.741], [6.842, 1.446, 22.418], [9.216, 7.147, 16.101]]}, "run_times": ["melt and quench of 2 cells with the learned potential PET-MAD, 64 runs (177 atoms): 2,318 to 9,558 s each on 4 vCPUs (AMD EPYC, Intel Xeon).", "r²SCAN relaxation, 124 runs (177 atoms): 171 to 2,116 s each on 16 vCPUs (AMD EPYC, Intel Xeon).", "HSE06 single point, 3 runs (177 atoms): 938 to 993 s each on 16 vCPUs (AMD EPYC)."]}